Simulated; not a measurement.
{"formula": "LiAsSe2", "space_group": "Cc", "property": "Pockels effect", "method": {"name": "r²SCAN perturbation theory for χ⁽²⁾, the Raman tensors, the Born charges and the vibrations at Γ, in a clamped cell at 0 K and at low optical frequency", "program": "The DFT code, with our own scripts for combining those by Veithen, Gonze and Ghosez's formula", "known_error": "In our tests on three crystals whose gaps in r²SCAN are under 1.5 eV, CdSe's r was 0.9 times the measured one, GaAs's 1.4 times, and CuCl's had the wrong sign."}, "notes": ["r is in Voigt's notation, with x along a, y along b and z normal to both. Symmetry gives the entries that aren't listed, and all change sign in the inverted crystal.", "Each largest value is over all polarisations of the light and directions of the field. The field's sense, which isn't given, is the one that makes r positive, and its parts' signs follow that.", "A field E changes the refractive index n by −n³rE/2.", "The electrons' and the ions' parts are given for the six largest entries only."], "caution": "The crystal's structure or ground state is in some doubt; see the notes after the results.", "structure": {"cell": {"a": 12.48, "b": 5.612, "c": 5.637, "beta": 112.72}, "sites": [["Li", "4a", 0, 0.2323, 0], ["As", "4a", 0.2155, 0.283, 0.6711], ["Se", "4a", 0.0136, 0.2634, 0.5193], ["Se", "4a", 0.2574, 0.2869, 0.2768]], "relaxed_in": "r²SCAN", "starting_structure": "a measured one from the Crystallography Open Database"}, "values": {"largest_r_pm_per_V": 24.4, "largest_n3r_pm_per_V": 877, "largest_n3r_over_the_permittivity_along_the_field_pm_per_V": 47.0, "of_the_largest_r": {"light_polarised": "at θ = 26° from z and φ = 180° from x", "field": "at θ = 29° from z and φ = 180° from x", "electrons_part_pm_per_V": 13.2, "ions_part_pm_per_V": 11.2, "clamped_permittivity_along_the_field": 18.7, "vibrations_that_give_most": [{"frequency_cm-1": 196, "part_pm_per_V": 8.72, "kinetic_energy": "49% on As and 43% on Se"}, {"frequency_cm-1": 175, "part_pm_per_V": 2.64, "kinetic_energy": "41% on As, 31% on Se and 27% on Li"}]}, "r_pm_per_V": {"r33": -17.6, "r23": 8.84, "r31": 8.31, "r51": -7.65, "r53": 7.6, "r13": -5.61, "r11": -3.85, "r62": 1.55, "r21": 0.98, "r42": 0.56}, "electrons_parts_pm_per_V": {"r33": -9.61, "r23": 1.19, "r31": 4.08, "r51": -4.6, "r53": 3.9, "r13": -4.13}, "ions_parts_pm_per_V": {"r33": -7.99, "r23": 7.65, "r31": 4.24, "r51": -3.05, "r53": 3.71, "r13": -1.47}, "refractive_indices_for_light_polarised": {"at θ = 59° from z and φ = 0° from x": 2.647, "along b": 3.206, "at θ = 31° from z and φ = 180° from x": 3.304}}, "ground_state": {"method": "r²SCAN", "program": "dft", "energy_above_hull_meV_per_atom": 0, "magnetic_order": "none"}, "notes_on_the_results": {"notes": ["The electrons' response keeps r²SCAN's own gap, which is about 1.0 eV on its k-mesh, though a mesh can miss the band edges. The cell is clamped, as above its acoustic resonances, so the part that a piezoelectric strain adds is left out.", "The product n³r is largest for about the same light and field as r.", "The ratio of n³r to the clamped permittivity along the field is largest for about the same light and field as r.", "The remaining notes are on the crystal's structure and ground state.", "Learned potentials relaxed some other structures of this formula and put them higher, and DFT didn't calculate them, so one may still be lower.", "At its size, the gap in r²SCAN is typically 20 to 40% too narrow, by our tests, and can be under half the real one."]}, "run_times": {"this_property": ["r²SCAN DFPT Raman tensors and χ⁽²⁾ with their ground state (8 atoms, 4×4×4 k-mesh, 10×10×10 k-mesh for the density and further k-points of its own for the field's response): 38 min on 16 vCPUs (Intel Xeon).", "r²SCAN DFPT Γ-point phonons, permittivity and Born charges with their ground state (8 atoms, 128 k-points, 432-point k-mesh for the density and further k-points of its own for the field's response): 2.6 min on 16 vCPUs (AMD EPYC).", "Together these used 11 vCPU-hours."]}}